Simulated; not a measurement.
{"formula": "MnNiSn", "space_group": "F-43m", "property": "relaxed structure and formation energy", "method": {"name": "r²SCAN", "program": "dft", "known_error": "On magnetic metals in our tests, it missed measured formation enthalpies by 0.08 eV per atom and volumes by 2% on average. Its competing phases and elements may have used any of our builds. Put on one zero, their energies agreed within 0.13 meV per atom in nine of ten, but about one magnetic run in fifty ended in another state."}, "notes": ["A learned potential took the relaxation's first steps, and DFT finished it. No distortion of lower symmetry was looked for, except any that an order of spins or orbitals brings, so the crystal may be unstable against one.", "The values with spin–orbit coupling rest on a further run, with no atom moved and the spins started along c. All the others leave it out.", "The hull is built from a list of measured and predicted phases of these elements, in the same method. Most of those were relaxed by a learned potential and then loosely by DFT, which in a few left the potential's cell as it was.", "In our tests the cohesive energies of 22 transition metals missed by 0.4 eV per atom on average, and a compound carries its elements' errors in proportion.", "The states at the Fermi level are averaged over about 0.1 eV.", "r²SCAN puts grey tin, the reference for Sn, about 0.1 eV per atom too far below white tin, the metal (against the real difference in Mehl et al., arXiv:2010.07168). So a metal's formation energy can be about 0.1 eV too high for each Sn atom, as our fit to measured intermetallics also finds, with a wide scatter. That changes its energy above the hull only where elemental Sn is a competing phase.", "r²SCAN can give a metal moments that are too large, or that the real one lacks, and can choose the wrong order.", "r²SCAN's large moments on Mn made several metals' volumes over 5% too large in our tests."], "values": {"formation_energy_eV_per_atom": -0.2, "energy_above_hull_meV_per_atom": 0, "cohesive_energy_eV_per_atom": 3.91, "band_gap_eV": 0.0, "states_at_fermi_level_per_eV_per_atom": 0.6, "unenhanced_sommerfeld_coefficient_mJ_per_K2_per_mol_of_atoms": 1.41, "density_g_per_cm3": 7.52, "volume_Å3_per_atom": 17.09, "magnetic_order": "ferromagnetic", "kind_of_order_is_decided_in_this_method": true, "net_moment_μB_per_formula_unit": 3.73, "formation_energy_with_spin_orbit_eV_per_atom": -0.199, "band_gap_with_spin_orbit_eV": 0.0, "states_at_fermi_level_with_spin_orbit_per_eV_per_atom": 0.6, "dimensions_of_bonding": 3, "is_polar": false, "nearest_neighbours_Å": {"Mn–Ni": 2.55, "Ni–Sn": 2.55}, "neighbours": {"Mn": "4 Ni at 2.55 Å and 6 Sn at 2.95 Å", "Ni": "4 Sn at 2.55 Å and 4 Mn at 2.55 Å", "Sn": "4 Ni at 2.55 Å and 6 Mn at 2.95 Å"}, "lowest_mixture_of_other_formulas": [{"formula": "MnNi", "space_group": "Pm-3m", "share_of_atoms": 0.667, "formation_energy_eV_per_atom": -0.292, "structure_is_from": "the Materials Project"}, {"formula": "Sn", "share_of_atoms": 0.333}], "energy_above_that_mixture_meV_per_atom": -5}, "structure": {"cell": {"a": 5.897}, "sites": [["Mn", "4a", 0, 0, 0], ["Ni", "4c", 0.25, 0.25, 0.25], ["Sn", "4b", 0.5, 0.5, 0.5]], "relaxed_in": "r²SCAN", "before_relaxation": {"source": "a calculated one from the Open Quantum Materials Database", "space_group": "F-43m", "cell": {"a": 5.877}, "sites": [["Mn", "4a", 0, 0, 0], ["Ni", "4c", 0.25, 0.25, 0.25], ["Sn", "4b", 0.5, 0.5, 0.5]]}}, "notes_on_the_results": {"notes": ["The formation energy is relative to antiferromagnetic δ-Mn (lower in r²SCAN than its usual form), ferromagnetic fcc Ni and grey Sn.", "Another structure of this formula, one built by analogy with a form of MnNiGe, in space group Cmcm, lies 25 meV per atom above the crystal.", "The relaxed crystal is itself among the listed phases, one from our own calculations."]}, "run_times": {"relaxation_and_ground_state": ["The learned potential PET-OMat, first guess at the structure, which DFT may not use (3 atoms): 8 s on 4 vCPUs (AMD EPYC).", "r²SCAN single point, 9 runs (spin-polarised): from 6 s (3 atoms, 6×6×6 k-mesh) to 45 s (12 atoms, 216 k-points, light settings) on 4 vCPUs (Intel Xeon), summing to 2.9 min.", "r²SCAN single point (12 atoms, 432 k-points, spin-polarised): 19 s on 16 vCPUs (Intel Xeon).", "r²SCAN relaxation (3 atoms, 9×9×9 k-mesh, spin-polarised, 4 steps): 9 s on 4 vCPUs (Intel Xeon).", "r²SCAN relaxation, 3 runs (spin-polarised): from 10 s (6 atoms, 392 k-points, 6 steps) to 16 s (12 atoms, 196 k-points, 5 steps) on 16 vCPUs (Intel Xeon), summing to 38 s.", "r²SCAN single point with band energies (3 atoms, 16×16×16 k-mesh, bands at 145 k-points, spin-polarised): 25 s on 4 vCPUs (Intel Xeon).", "r²SCAN single point with density of states (3 atoms, 14×14×14 k-mesh, spin-polarised): 28 s on 4 vCPUs (Intel Xeon).", "r²SCAN+SOC single point with density of states (3 atoms, 14×14×14 k-mesh): 28 s on 16 vCPUs (Intel Xeon).", "Together these used 39 vCPU-minutes."]}}